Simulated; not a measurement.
{"formula": "PrNi3", "space_group": "R-3m", "property": "magnetic ground state among collinear orders", "method": {"name": "r²SCAN", "program": "our DFT code", "known_error": "On metals of V to Ni other than oxides and halides in our tests, it told rightly whether a magnet has a net moment or is an antiferromagnet in 82 of 96, made strong magnets' net moments 14% too large on average, and gave moments to 13 of 22 that have no magnetic order. Its competing phases and elements may have used one too. Put on one zero, their energies agreed within 0.13 meV per atom in nine of ten, but about one magnetic run in fifty ended in another state."}, "notes": ["The moments are spins alone, and a site's is that within a sphere whose radius is about 0.4 of its atom's shortest bond.", "A label such as Pr1 counts that element's sites, in the structure's order.", "Moments that are too large can reverse the polarisation's sign, as they do in iron.", "Pr is calculated as trivalent, with its 4f electrons held in the core, so their moment and levels are left out. Its PAW file is pslibrary's, regenerated with an added f projector that was set by agreement with VASP.", "In our tests r²SCAN made most magnetic metals' net moments too large, a few by over half. A weak moment can be several times too large, and even a large one may not be real."], "caution": "Some of these results are doubtful; see the notes after them.", "structure": {"cell": {"a": 5.025, "c": 24.666}, "sites": [["Pr", "3a", 0, 0, 0], ["Pr", "6c", 0, 0, 0.1385], ["Ni", "3b", 0, 0, 0.5], ["Ni", "6c", 0, 0, 0.3328], ["Ni", "18h", 0.1661, 0.8339, 0.413]], "relaxed_in": "r²SCAN", "starting_structure": "a calculated one from the Materials Project"}, "values": {"magnetic_order_without_4f_moments": "ferromagnetic", "kind_of_order_is_decided_in_this_method": false, "net_moment_without_4f_moments_μB_per_formula_unit": 0.53, "magnetisation_without_4f_moments_T": 0.1, "site_moments_without_4f_moments_μB": {"Pr1": -0.05, "Pr2": -0.05, "Ni1": 0.07, "Ni2": 0.36, "Ni3": 0.24}, "spin_polarisation_at_fermi_level_percent_without_4f_moments": -39, "list_of_orders": [{"order": "parallel spins", "energy_meV_per_magnetic_atom": 0}, {"order": "spins opposed in all of the Ni3–Ni3 pairs at 4.53 Å", "energy_meV_per_magnetic_atom": 0.6}, {"order": "no moments", "energy_meV_per_magnetic_atom": 8.2}]}, "measured": ["The measured magnetic order is ferromagnetic, at low temperature (quoted by Durán et al., Physical Review B, 2002). The calculation holds the 4f electrons of Pr in the core, and so leaves out their moments.", "A real order can be non-collinear, or repeat over a longer distance than any of the few arrangements that are calculated."], "ground_state": {"method": "r²SCAN", "program": "our DFT code", "energy_above_hull_meV_per_atom": 6}, "notes_on_the_results": {"notes": ["By their coarse meshes of k-points, the list's energies can be several meV off.", "The polarisation is averaged over about 0.1 eV, and is negative since it favours the minority spin.", "The magnetic order is undecided, since the lowest states are too close to rank with confidence. One of them has opposed spins and no net moment, and the values are for another. DFT often gives a metal weak moments, outside its 4f shells, that the real one lacks, so this one's may not be real.", "This is the lowest state found from 32 collinear starts. The list's distances and energies, per magnetic atom, are from rougher runs with fewer k-points, on the structure relaxed from parallel spins. With the full k-points, and relaxed only where that promised a gain, the best other state lies 1.1 meV per magnetic atom higher. The atoms that count as magnetic here are 8/9 of the Ni."]}}